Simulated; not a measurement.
{"formula": "Ba2SnTaO6", "space_group": "I4/m", "property": "electric field gradients and quadrupole couplings", "method": {"name": "r²SCAN", "program": "dft", "known_error": "In our tests on 74 crystals, 83 quadrupole couplings of various elements lay typically 10% from the measured ones, and within 25% four times in five, though small ones can be far off."}, "notes": ["The gradients are for atoms at rest. Vzz is the tensor's principal value of largest size. A coupling is the size of eQVzz/h, for the isotope's tabulated quadrupole moment Q (Stone, IAEA, INDC(NDS)-0833, 2021). A site's number counts its element's sites in the structure's order.", "Spin–orbit coupling is left out, which can move the gradients at and beside Sn and Ta. In our tests it moved some heavy elements' by next to nothing, and Bi's in Bi₂Se₃ by over half."], "caution": "Some of these results are doubtful; see the notes after them.", "values": {"sites": {"Ba": {"Vzz_1e21_V_per_m2": -3.6, "asymmetry": 0.0, "isotope": "137Ba", "quadrupole_coupling_size_MHz": 20.5, "highest_NQR_line_MHz": 10.3}, "Sn": {"Vzz_1e21_V_per_m2": 0.42, "asymmetry": 0.0}, "Ta": {"Vzz_1e21_V_per_m2": 1.12, "asymmetry": 0.0, "isotope": "181Ta", "quadrupole_coupling_size_MHz": 85.8, "highest_NQR_line_MHz": 18.4}, "O1": {"Vzz_1e21_V_per_m2": 4.15, "asymmetry": 0.0, "Vzz_axis": "along c (towards a neighbouring Ta)", "isotope": "17O", "quadrupole_coupling_size_MHz": 2.57, "highest_NQR_line_MHz": 0.772}, "O2": {"Vzz_1e21_V_per_m2": 4.35, "asymmetry": 0.04, "Vzz_axis": "at right angles to c (towards a neighbouring Sn)", "isotope": "17O", "quadrupole_coupling_size_MHz": 2.69, "highest_NQR_line_MHz": 0.807}}}, "structure": {"cell": {"a": 5.94, "c": 8.459}, "sites": [["Ba", "4d", 0, 0.5, 0.25], ["Sn", "2a", 0, 0, 0], ["Ta", "2b", 0, 0, 0.5], ["O", "4e", 0, 0, 0.2642], ["O", "8h", 0.2365, 0.2919, 0]], "relaxed_in": "r²SCAN", "starting_structure": "a calculated one from the Alexandria database"}, "ground_state": {"method": "r²SCAN", "program": "dft", "energy_above_hull_meV_per_atom": 136, "magnetic_order": "none"}, "notes_on_the_results": {"notes": ["By Löwdin's projections, O1's p orbital along the axis of Vzz holds 1.58 electrons, and the two across it 1.70 each on average; O2's p orbital along the axis of Vzz holds 1.58 electrons, and the two across it 1.70 each on average. These counts move charge from anions to cations, so they compare only between sites with like neighbours, and to about 0.03 electron. In our tests an imbalance of under 0.2 electron followed the gradient poorly.", "At Ba, Sn and Ta, a coarser mesh of k-points may change the gradient by up to a quarter, or by 0.04 × 10²¹ V/m² where it is small."]}, "run_times": {"this_property": ["r²SCAN single point with electric field gradients, 2 runs (10 atoms): 12 s (11×11×11 k-mesh) and 20 s (14×14×14 k-mesh) on 16 vCPUs (AMD EPYC).", "r²SCAN single point (10 atoms, 576 k-points): 26 s on 4 vCPUs (AMD EPYC).", "Together these used 10 vCPU-minutes."]}}